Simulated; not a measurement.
{"formula": "TiVInC", "space_group": "P-6m2", "property": "Bader charges", "method": {"name": "r²SCAN, with Bader's analysis of the density", "program": "our DFT code", "known_error": "In our tests on over 100 crystals, our DFT code's and VASP's mean charges of an element differed by 0.01 e in the median, and by about 0.3 e at most, in perchlorates, where our DFT code's match a calculation with all the electrons."}, "notes": ["Sites are numbered by element in the order of the structure's list, and are given only where an element's atoms differ by 0.05 e or more.", "A Bader charge is not an oxidation state: in a salt it's usually smaller, and in an alloy it also counts how the atoms share the space.", "Our own script averages the atoms' charges, and gives any maximum of the density on a bond between two like atoms of a non-metal or metalloid to those atoms.", "Electrons between the atoms, as in an electride, count as an atom's unless the density has a maximum there.", "The remaining notes are on the crystal's structure and ground state.", "r²SCAN can give a metal moments that are too large, or that the real one lacks, and can choose the wrong order."], "structure": {"cell": {"a": 3.077, "c": 13.802}, "sites": [["Ti", "2g", 0, 0, 0.3239], ["V", "2h", "1/3", "2/3", 0.1681], ["In", "1a", 0, 0, 0], ["In", "1d", "1/3", "2/3", 0.5], ["C", "2i", "2/3", "1/3", 0.2427]], "relaxed_in": "r²SCAN", "starting_structure": "a calculated one from the Open Quantum Materials Database"}, "values": {"mean_charges_e": {"Ti": 1.46, "V": 1.2, "In": -0.68, "C": -1.98}, "charges_of_unlike_sites_e": {"In1": -0.54, "In2": -0.82}, "mean_basin_volumes_Å3": {"Ti": 10.0, "V": 10.3, "In": 23.8, "C": 12.5}}, "ground_state": {"method": "r²SCAN", "program": "our DFT code", "energy_above_hull_meV_per_atom": 7, "magnetic_order": "antiferromagnetic"}, "run_times": {"this_property": ["Our DFT code, r²SCAN single point with Bader charges (8 atoms, 1,024 k-points, spin-polarised): 27 s on 16 vCPUs (AMD EPYC)."]}}